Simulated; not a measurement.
{"formula": "Ba10Bi7Sb3O30", "space_group": "P-1", "property": "point defect", "of": {"defect": "F on O's site", "site": ["O", "2i", 0.3711, 0.5729, 0.1238]}, "method": {"name": "r²SCAN supercell at one k-point, searched from several starting structures in PBEsol, relaxed in VASP, given its energies by single points in our DFT code, corrected for its size, and set against HSE06's band edges", "program": "VASP 6.6.1 for the supercells' structures, with our DFT code for their energies, our DFT code for the band edges and the permittivity, and pydefect 0.10.1 for the correction", "known_error": "Twenty donors' levels were 0.15 eV from measured ones on average, but the seven deeper than 0.1 eV were 0.4 off and the worst 1.4; formation energies were 0.5 eV off for Schottky and Frenkel pairs, nearly all in halides, and a like calculation of neutral oxygen vacancies was 0.8 eV off. All those tests but the oxygen vacancies' had VASP's energies for the supercells, and not our DFT code's. The cells weren't relaxed again in our DFT code, which would usually change the energies only slightly."}, "notes": ["Charges from +1 to −1 were calculated, in a supercell of 100 atoms whose images lie 10.5 Å apart. There, at one mean-value k-point, away from Γ, VASP relaxed 13 defect structures with PBEsol, and then, with r²SCAN, the best at each charge that the defect held. A relaxation stops, often at its first step in the second functional, once it is predicted to gain under 4 meV more in the first or 8 meV in the second, and that gain is counted. One that runs out of steps may have up to 50 meV left. The size correction (after Kumagai and Oba) uses a static permittivity of 29 to 35 by axis. Of three sites it is on the one that is lowest at a charge of +1, by 0.06 and 0.13 eV in PBEsol. Its other charges were started only there, and on another site its levels may differ. Of the 15 sites that O has, only three were calculated.", "F₂ and O₂ are taken as no richer than at 1000 K and 1 bar, and all else is at 0 K.", "Only the nearest neighbours are listed, so longer bonds may be left out."], "caution": "Some of these results are doubtful; see the notes after them.", "structure": {"cell": {"a": 6.1, "b": 10.535, "c": 13.719, "alpha": 74.85, "beta": 76.59, "gamma": 73.22}, "sites": [["Ba", "2i", 0.0001, 0.25, 0.7437], ["Ba", "2i", 0.204, 0.1497, 0.4513], ["Ba", "2i", 0.2004, 0.6545, 0.945], ["Ba", "2i", 0.3946, 0.0508, 0.1533], ["Ba", "2i", 0.4054, 0.553, 0.6477], ["Bi", "1a", 0, 0, 0], ["Bi", "2i", 0.1951, 0.3995, 0.2023], ["Bi", "2i", 0.3973, 0.8006, 0.4022], ["Bi", "2i", 0.399, 0.3007, 0.8996], ["Sb", "1g", 0, 0.5, 0.5], ["Sb", "2i", 0.1989, 0.9017, 0.6993], ["O", "2i", -0.0101, 0.7774, 0.7216], ["O", "2i", 0.0548, 0.9415, 0.352], ["O", "2i", 0.0799, 0.9306, 0.8433], ["O", "2i", 0.118, 0.4745, 0.3561], ["O", "2i", 0.1486, 0.4739, 0.8412], ["O", "2i", 0.1622, 0.1796, 0.9225], ["O", "2i", 0.1994, 0.6306, 0.4775], ["O", "2i", 0.2741, 0.3312, 0.0514], ["O", "2i", 0.2601, 0.3455, 0.548], ["O", "2i", 0.3183, 0.8732, 0.5558], ["O", "2i", 0.3493, 0.8711, 0.043], ["O", "2i", 0.3711, 0.5729, 0.1238], ["O", "2i", 0.4032, 0.03, 0.6754], ["O", "2i", 0.4523, 0.7458, 0.7496], ["O", "2i", 0.4759, 0.7319, 0.2515]], "relaxed_in": "r²SCAN", "starting_structure": "a guess, made by putting other elements into another crystal's structure, and relaxing or resizing it with learned potentials"}, "values": {"host_band_gap_eV": 1.45, "stable_charges": [1, -1], "further_charges_may_be_stable": true, "transition_levels": [{"charges": "+1/-1", "above_valence_band_eV": 0.88, "below_conduction_band_eV": 0.57}], "formation_energy_with_fermi_level_at_valence_band_top_eV": {"+1": 0.26, "-1": 2.02}, "formation_energy_with_fermi_level_in_mid_gap_eV": 0.98, "growth_for_these_energies": {"favours_the_defect": "most", "chemical_potentials_from_elements_at_0_K_eV": {"F": -3.81, "O": -1.1}, "in_equilibrium_with": ["solid BaBiO₃ from the Materials Project", "solid BaF₂ from the Materials Project", "solid BaBi₂O₄ (structure by analogy)"]}}, "ground_state": {"method": "r²SCAN", "program": "our DFT code", "energy_above_hull_meV_per_atom": 2, "magnetic_order": "none"}, "notes_on_the_results": {"notes": ["Aligned by the mean electrostatic potential, HSE06's valence-band top lies 0.37 eV below r²SCAN's, and its conduction-band bottom 0.11 eV above r²SCAN's, whose gap is 0.97 eV with the supercell's settings. These values leave out spin–orbit coupling, which narrows the ground state's gap by 0.10 eV. Unless it is said below, a deep level stays put while those edges move, so its depth changes by that edge's shift.", "The formation energies and levels are from single points in our DFT code with r²SCAN, at the same k-point, on the structures that VASP relaxed: the perfect cell's and the defect's at charges of +1, 0 and −1. The elements' energies are our DFT code's too, as the chemical potentials are. The structures, the spins and the orbitals that decide which states count are VASP's. So are r²SCAN's own gap and band edges above.", "The level (+1/−1) is where those two charges cross, but the charge 0 may be stable between them, since not every starting structure settled in the search for a distortion that traps its electron. The charge of −1 may not be stable at all, since the state at a charge of 0 may lie lower.", "At a charge of +1, it has 2 Bi at 2.27 to 2.46 Å and 1 Ba at 2.70 Å, where O had 2 Bi at 2.12 to 2.28 Å and 1 Ba at 2.72 Å. At a charge of −1, it has 2 Bi at 2.34 to 2.46 Å and 1 Ba at 2.62 Å, where O had 2 Bi at 2.12 to 2.28 Å and 1 Ba at 2.72 Å, and lies 0.3 Å off the site.", "These energies put the crystal 2 meV per atom above its competing phases of other formulas, which is within the functional's error, so it is taken as level with them, which narrows the chemical potentials' range or fixes them.", "Not every starting structure settled in the search for a distortion that traps an electron at a charge of +1, so a lower state at a charge of 0 may have been missed.", "These further numbers aren't settled. A state at a charge of 0 isn't counted, since a carrier might trap itself more deeply. If it is counted, then by r²SCAN's own states, at +1, 0 and −1, the metastable (+1/0) lies 0.46 eV below the conduction-band bottom.", "The remaining notes are on the crystal's structure and ground state.", "At its size, the gap in r²SCAN is typically 20 to 40% too narrow, by our tests, and can be under half the real one."]}, "run_times": {"this_property": ["Our DFT code, r²SCAN single point (50 atoms, 16 k-points): 26 s on 16 vCPUs (Intel Xeon).", "Our DFT code, HSE06 single point with band energies (50 atoms, 8 k-points, bands at 6 k-points): 12 min on 32 vCPUs (Intel Xeon).", "Our DFT code, r²SCAN single point with band energies (50 atoms, 30 k-points, bands at 4 k-points): 21 s on 16 vCPUs (AMD EPYC).", "Our DFT code, r²SCAN DFPT Γ-point phonons, permittivity and Born charges with their ground state (50 atoms, 30 k-points, further k-points of its own for the field's response): 12 min on 16 vCPUs (AMD EPYC).", "pydefect, finite-size charge corrections, 12 runs: 2 to 4 s each on 4 vCPUs (Intel Xeon), summing to 29 s.", "Our DFT code, r²SCAN single point, 4 runs (100 atoms, 1 k-point): from 39 s to 2.0 min (spin-polarised) on 4 vCPUs (Intel Xeon), summing to 6.2 min.", "Its runs, timed or not, include those on the perfect crystal, and any on an element, but not those behind its hull of competing phases."]}}